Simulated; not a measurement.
{"layers_of": "P", "formula": "P", "series": "Only the coverage changes.", "face": "Ni(111)", "about": "Part of a network of reactions for the thermal atomic layer deposition of Ni on itself. The slab was cut from the crystal at rev-vdW-DF2's lattice (a = 3.497 Å), and is 6.1 Å thick, with its lowest 50% of atoms held. It's a magnet in rev-vdW-DF2, with up to 0.7 μB on an atom, and the learned potentials that proposed its structures take no spin. In rev-vdW-DF2's tests of this slab with Cl, CO and an adatom, a finer k-mesh than the energies' moved an energy of adsorption by up to 0.01 eV (0.8%), a wider cell (where the site was the same) by 0.007 eV (0.4%), and more held layers by 0.01 eV (0.6%), where the percentages are of those energies' mean size. r²SCAN+rVV10 makes the clean slab a stronger magnet than rev-vdW-DF2 does (0.81 μB an atom against 0.65), and can stand apart on it: counted from CH₄ and H₂, it puts a C atom 0.48 eV higher, against at most 0.13 on the pure metals without spin.", "method": "Plane-wave PAW DFT in our DFT code. rev-vdW-DF2 made the structures and vibrations, from starts that learned potentials proposed, and r²SCAN+rVV10, optB88-vdW and RPBE are single points on those structures. optB88-vdW is close kin to rev-vdW-DF2, so their agreement shows little. RPBE has no dispersion, so it binds large fragments too weakly, to the slab and to each other. A star marks what is adsorbed. Energies are electronic, with no zero-point energy unless they say so. PET-MAD ran with D3 dispersion. The slab is Ni64, with its lowest 32 atoms held, in a cell of 0.85 nm² by 22.5 Å, with a dipole correction. Its k-mesh is 2×2 shifted for structures and 3×3 shifted for energies, which are extrapolated from a Gaussian smearing of 0.2 eV. Each energy had a search for lower electronic states. rev-vdW-DF2's also tested for a magnet, and the other methods have spin only where it found one. Each layer is the lowest that was found with every copy whole and touching the slab, and with no atom of the slab over about 1.8 Å from its site. It has to repeat with the cell, so an order that doesn't fit is missed. Copies may not come within bonding distance, of about 1.25 single bonds, except by metal, Si or B atoms, or as bare P. Nothing here tests a layer against breaking up, or against a compound of the film.", "known_errors": ["Against 9 binding energies of H, O and small molecules on Ru, Rh and Ir, derived from measurements, the mean absolute error was 0.33 eV (29% of the mean size) in rev-vdW-DF2, 0.49 (43%) in r²SCAN+rVV10, 0.33 (29%) in optB88-vdW and 0.29 (25%) in RPBE. In rev-vdW-DF2, all of them were too strong. RPBE's error is mostly that of NH₃ and two alkanes, which it binds too weakly or not at all. In rev-vdW-DF2, 7 differences between them of over 0.2 eV (0.61 on average) were 25% off, and 100% had the right sign. So rev-vdW-DF2 missed our pass mark (0.2 eV and 25%, with differences under 50% off and 85% right in sign). Trends between faces are barely tested. No measured case had a halogen, a precursor or a large ligand, or was on Mo or a compound.", "Against the 7 densest layers seen in vacuum on Ru and Rh, the mean absolute error was 0.10 of a layer (17% of the mean size) in rev-vdW-DF2, 0.14 (23%) in r²SCAN+rVV10, 0.10 (17%) in optB88-vdW and 0.08 (14%) in RPBE. Ours end where one more molecule binds by under 30 kT, partly at assumed temperatures, and Cl's and Br's were 56% and 31% too dense in rev-vdW-DF2, though slow sticking may limit the measured ones. Against 2 measured falls of binding with coverage on Ru, the mean absolute error was 0.18 eV (41% of the mean size) in rev-vdW-DF2, 0.15 (34%) in r²SCAN+rVV10, 0.18 (40%) in optB88-vdW and 0.07 (16%) in RPBE. So rev-vdW-DF2 met our pass mark (20% in the layers, and 0.2 eV and 50% in the falls). No measured case was of a large ligand, or on Mo or a compound.", "For 42 random fragments and faces, a search twice as long from another seed differed by 0.010 eV a copy on average over 216 counts (4% of their mean change with coverage), and 0.24 at worst, where no atom of the slab had moved by over 0.8 Å. Where one had, it was 0.037 eV a copy on average over 69 counts (11% of their mean change with coverage), and 0.23 at worst.", "In 54 random cases with no spin in the narrower cells, VASP's r²SCAN+rVV10 gave the changes in a copy's mean energy with coverage within 0.011 eV of this program's on average (2.4% of their mean size), and 0.05 eV at worst."], "search": "At each count the learned potential PET-MAD began 64 to 112 relaxations, of ordered and random arrangements and of changes to the lowest. Another learned potential also ranked the lowest, with short anneals. DFT relaxed up to 4 of each count, and a lower one may exist.", "reaction": "PH3(g) → P* + 1.5 H2(g)", "how_to_read": "A further copy's energy is the mean for those added since the row before. Structures have z from the clean slab's highest atom. Only the last listed copy vibrates, with everything else still, and it needn't be a typical one.", "clean_face_in_rev-vdW-DF2": {"sides_Å": [[9.89, 0.0], [-4.95, 8.57]], "repeats_of_its_smallest_cell": 16, "work_function_eV": 5.33, "highest_atoms_Å": "Ni 1.24 0.71 -2.00; Ni 0.00 2.85 -2.00; Ni -1.23 5.00 -2.00; Ni -2.47 7.14 -2.00; Ni 3.71 0.71 -2.00; Ni 2.48 2.85 -2.00; Ni 1.24 4.99 -2.00; Ni 0.00 7.14 -2.00; Ni 6.18 0.71 -2.00; Ni 4.95 2.85 -2.00; Ni 3.71 4.99 -2.00; Ni 2.48 7.14 -2.00; Ni 8.66 0.71 -2.00; Ni 7.42 2.85 -2.00; Ni 6.18 4.99 -2.00; Ni 4.95 7.14 -2.00; Ni 0.00 0.00 0.00; Ni -1.23 2.14 0.00; Ni -2.47 4.28 0.00; Ni -3.71 6.42 0.00; Ni 2.47 0.00 0.00; Ni 1.24 2.14 0.00; Ni 0.00 4.28 0.00; Ni -1.23 6.42 0.00; Ni 4.95 0.00 0.00; Ni 3.71 2.14 0.00; Ni 2.47 4.28 0.00; Ni 1.24 6.42 0.00; Ni 7.42 0.00 0.00; Ni 6.18 2.14 0.00; Ni 4.95 4.28 0.00; Ni 3.71 6.42 0.00"}, "layers": [{"copies": 1, "per_nm²": 1.2, "each_further_copy_eV": {"rev-vdW-DF2": -1.65, "r²SCAN+rVV10": -1.59, "optB88-vdW": -1.59, "RPBE": -1.16, "range": "0.49 eV, 33% of their mean size (0.06 eV without RPBE)", "signs": "agree"}, "in_rev-vdW-DF2": {"copies_by_their_bonds": {"P to 3 Ni": 1}, "bonds_to_the_slab_Å": {"P–Ni": "2.13 to 2.14"}, "mean_bader_charge_e": -0.03, "work_function_eV": 5.35, "moment_of_the_cell_μB": {"clean": 41.45, "with_it": 40.19}, "largest_move_of_a_slab_atom_Å": 0.07, "the_last_copy's_wavenumbers_cm-1": "208 212 364", "structure_Å": "P -1.23 3.56 1.60"}}, {"copies": 4, "per_nm²": 4.7, "each_further_copy_eV": {"rev-vdW-DF2": -1.63, "r²SCAN+rVV10": -1.59, "optB88-vdW": -1.57, "RPBE": -1.09, "range": "0.54 eV, 37% of their mean size (0.06 eV without RPBE)", "signs": "agree"}, "mean_of_all_copies_eV": {"rev-vdW-DF2": -1.63, "r²SCAN+rVV10": -1.59, "optB88-vdW": -1.57, "RPBE": -1.11}, "in_rev-vdW-DF2": {"copies_by_their_bonds": {"P to 3 Ni": 4}, "bonds_to_the_slab_Å": {"P–Ni": "2.13 to 2.14"}, "to_the_nearest_other_copy_Å": "4.95", "mean_bader_charge_e": -0.02, "work_function_eV": 5.35, "moment_of_the_cell_μB": {"clean": 41.45, "with_it": 35.09}, "largest_move_of_a_slab_atom_Å": 0.06, "the_last_copy's_wavenumbers_cm-1": "205 212 367", "structure_Å": "P 4.97 5.70 1.60; P 7.44 1.41 1.60; P 2.50 1.41 1.60; P 0.03 5.70 1.60"}}, {"copies": 6, "per_nm²": 7.1, "each_further_copy_eV": {"rev-vdW-DF2": -1.33, "r²SCAN+rVV10": -1.3, "optB88-vdW": -1.23, "RPBE": -0.78, "range": "0.55 eV, 47% of their mean size (0.10 eV without RPBE)", "signs": "agree"}, "mean_of_all_copies_eV": {"rev-vdW-DF2": -1.53, "r²SCAN+rVV10": -1.49, "optB88-vdW": -1.46, "RPBE": -1.0}, "in_rev-vdW-DF2": {"copies_by_their_bonds": {"P to 3 Ni": 6}, "bonds_to_the_slab_Å": {"P–Ni": "2.13 to 2.23"}, "to_the_nearest_other_copy_Å": "2.37 to 3.79", "contacts_of_bonding_length_between_copies": {"P–P": 2}, "mean_bader_charge_e": -0.02, "work_function_eV": 5.26, "moment_of_the_cell_μB": {"clean": 41.45, "with_it": 33.01}, "largest_move_of_a_slab_atom_Å": 0.1, "the_last_copy's_wavenumbers_cm-1": "192 206 326", "structure_Å": "P 1.13 4.99 1.70; P 2.50 1.41 1.63; P 6.22 3.61 1.69; P 8.63 0.71 1.62; P -0.04 7.05 1.69; P 5.05 5.70 1.69"}}, {"copies": 8, "per_nm²": 9.4, "each_further_copy_eV": {"rev-vdW-DF2": -1.0, "r²SCAN+rVV10": -0.98, "optB88-vdW": -0.86, "RPBE": -0.42, "range": "0.58 eV, 71% of their mean size (0.14 eV without RPBE)", "signs": "agree"}, "mean_of_all_copies_eV": {"rev-vdW-DF2": -1.4, "r²SCAN+rVV10": -1.36, "optB88-vdW": -1.31, "RPBE": -0.86}, "in_rev-vdW-DF2": {"copies_by_their_bonds": {"P to 3 Ni": 8}, "bonds_to_the_slab_Å": {"P–Ni": "2.12 to 2.26"}, "to_the_nearest_other_copy_Å": "2.36 to 2.96", "contacts_of_bonding_length_between_copies": {"P–P": 3}, "mean_bader_charge_e": 0.0, "work_function_eV": 5.27, "moment_of_the_cell_μB": {"clean": 41.45, "with_it": 32.13}, "largest_move_of_a_slab_atom_Å": 0.2, "the_last_copy's_wavenumbers_cm-1": "188 222 283", "structure_Å": "P 8.69 0.73 1.77; P 2.26 5.62 1.72; P -2.49 7.08 1.74; P 5.07 2.92 1.64; P -1.19 3.69 1.66; P 6.10 -0.83 1.71; P 2.44 1.57 1.68; P 5.05 7.12 1.80"}}, {"copies": 10, "per_nm²": 11.8, "each_further_copy_eV": {"rev-vdW-DF2": -0.77, "r²SCAN+rVV10": -0.73, "optB88-vdW": -0.59, "RPBE": -0.28, "range": "0.49 eV, 83% of their mean size (0.18 eV without RPBE)", "signs": "agree"}, "mean_of_all_copies_eV": {"rev-vdW-DF2": -1.27, "r²SCAN+rVV10": -1.24, "optB88-vdW": -1.17, "RPBE": -0.74}, "in_rev-vdW-DF2": {"copies_by_their_bonds": {"P to 3 Ni": 10}, "bonds_to_the_slab_Å": {"P–Ni": "2.19 to 2.29"}, "to_the_nearest_other_copy_Å": "2.45 to 2.49", "contacts_of_bonding_length_between_copies": {"P–P": 9}, "mean_bader_charge_e": -0.01, "work_function_eV": 5.21, "moment_of_the_cell_μB": {"clean": 41.45, "with_it": 32.65}, "largest_move_of_a_slab_atom_Å": 0.11, "the_last_copy's_wavenumbers_cm-1": "185 200 312", "structure_Å": "P 2.48 1.41 1.75; P 0.01 1.40 1.80; P 3.66 7.84 1.81; P 4.96 2.89 1.76; P -2.51 7.06 1.78; P 7.43 2.87 1.80; P 5.00 5.75 1.77; P -1.19 4.99 1.82; P 1.21 7.88 1.73; P 1.26 4.95 1.74"}}, {"copies": 12, "per_nm²": 14.2, "each_further_copy_eV": {"rev-vdW-DF2": -0.29, "r²SCAN+rVV10": -0.28, "optB88-vdW": -0.14, "RPBE": 0.08, "range": "0.37 eV, 187% of their mean size (0.15 eV without RPBE)", "signs": "differ, but only by RPBE's"}, "mean_of_all_copies_eV": {"rev-vdW-DF2": -1.11, "r²SCAN+rVV10": -1.08, "optB88-vdW": -0.99, "RPBE": -0.6}, "in_rev-vdW-DF2": {"copies_by_their_bonds": {"P to 3 Ni": 12}, "bonds_to_the_slab_Å": {"P–Ni": "2.22 to 2.44"}, "to_the_nearest_other_copy_Å": "2.28 to 2.30", "contacts_of_bonding_length_between_copies": {"P–P": 16}, "mean_bader_charge_e": -0.04, "work_function_eV": 5.0, "moment_of_the_cell_μB": {"clean": 41.45, "with_it": 32.94}, "largest_move_of_a_slab_atom_Å": 0.22, "the_last_copy's_wavenumbers_cm-1": "230 247 294", "structure_Å": "P 2.49 1.13 1.84; P 1.49 7.99 1.82; P 4.73 1.55 1.97; P 5.99 4.83 1.83; P 5.23 6.99 1.97; P 2.26 5.84 1.97; P 8.46 0.55 1.83; P 0.06 3.13 1.85; P 3.97 3.71 1.82; P 7.70 2.71 1.97; P 0.01 5.41 1.84; P -2.42 7.41 1.85"}}, {"copies": 14, "per_nm²": 16.5, "each_further_copy_eV": {"rev-vdW-DF2": -0.02, "r²SCAN+rVV10": 0.08, "optB88-vdW": 0.09, "RPBE": 0.45, "range": "0.47 eV, 294% of their mean size (0.11 eV without RPBE)", "signs": "too near zero to tell"}, "mean_of_all_copies_eV": {"rev-vdW-DF2": -0.95, "r²SCAN+rVV10": -0.91, "optB88-vdW": -0.84, "RPBE": -0.45}, "in_rev-vdW-DF2": {"copies_by_their_bonds": {"P to 3 Ni": 12, "no bond to the slab": 2}, "bonds_to_the_slab_Å": {"P–Ni": "2.16 to 2.55"}, "to_the_nearest_other_copy_Å": "2.24 to 2.37", "contacts_of_bonding_length_between_copies": {"P–P": 21}, "mean_bader_charge_e": -0.03, "work_function_eV": 4.86, "moment_of_the_cell_μB": {"clean": 41.45, "with_it": 31.98}, "largest_move_of_a_slab_atom_Å": 0.35, "the_last_copy_is_bonded": "no bond to the slab", "the_last_copy's_wavenumbers_cm-1": "215 245 285", "structure_Å": "P -2.44 7.43 1.80; P 2.63 1.13 1.99; P 4.99 1.29 1.90; P 3.92 3.75 1.88; P 1.08 3.76 1.92; P -0.78 6.60 3.06; P 9.64 1.29 1.86; P 4.09 7.64 1.85; P 0.92 7.65 1.87; P -0.94 4.74 1.78; P 7.44 2.99 2.02; P 2.47 5.65 1.91; P 5.92 4.77 1.80; P -4.12 6.66 3.07"}}, {"copies": 16, "per_nm²": 18.9, "each_further_copy_eV": {"rev-vdW-DF2": 0.53, "r²SCAN+rVV10": 0.65, "optB88-vdW": 0.62, "RPBE": 0.91, "range": "0.38 eV, 56% of their mean size (0.12 eV without RPBE)", "signs": "agree"}, "mean_of_all_copies_eV": {"rev-vdW-DF2": -0.77, "r²SCAN+rVV10": -0.72, "optB88-vdW": -0.66, "RPBE": -0.28}, "in_rev-vdW-DF2": {"copies_by_their_bonds": {"P to 1 Ni": 8, "P to 3 Ni": 8}, "bonds_to_the_slab_Å": {"P–Ni": "2.20 to 2.50"}, "to_the_nearest_other_copy_Å": "2.28 to 2.31", "contacts_of_bonding_length_between_copies": {"P–P": 32}, "mean_bader_charge_e": -0.02, "work_function_eV": 4.68, "moment_of_the_cell_μB": {"clean": 41.45, "with_it": 32.32}, "largest_move_of_a_slab_atom_Å": 0.42, "the_last_copy_is_bonded": "P to 3 Ni", "the_last_copy's_wavenumbers_cm-1": "248 270 303", "structure_Å": "P 0.06 8.42 2.91; P 1.76 0.92 1.77; P 6.23 6.31 2.34; P -0.71 5.20 1.77; P 1.17 6.50 2.34; P 3.64 2.22 2.34; P 7.33 4.39 2.91; P 9.80 0.11 2.91; P 6.63 1.05 1.77; P 5.71 3.20 1.77; P 3.24 7.48 1.77; P 0.69 3.33 1.78; P 8.71 2.03 2.34; P 2.54 4.14 2.91; P 4.15 5.33 1.77; P 3.16 -0.95 1.78"}}], "denser_layers": "With 17 copies PET-MAD's relaxations left no such layer: a copy rose out of contact with the slab (32 starts). DFT didn't try that count. So the last row is where the search ended, and a real layer may saturate before or after it.", "whether_the_methods_agree_on_further_copies": {"margin_eV": 0.05, "on_each_member's_sign": {"agree": 6, "disagree": 1, "too_close_to_tell": 1}, "on_each_pair's_order": {"agree": 27, "disagree": 0, "too_close_to_tell": 1}}, "run_times": ["a search for a fragment's layers with the learned potential PET-MAD (84 atoms): 2,027 s on 16 vCPUs (AMD EPYC).", "anneals by molecular dynamics, and relaxations with a learned potential, and not DFT, 8 runs (65 to 80 atoms): 96 to 146 s each on one shared H100.", "relaxations with a learned potential, and not DFT, 8 runs (65 to 80 atoms): 1 to 2 s each on one shared H100.", "rev-vdW-DF2 relaxation of a slab in our DFT code, 30 runs (64 to 80 atoms): 78 to 826 s each on 16 vCPUs (AMD EPYC, Intel Xeon).", "rev-vdW-DF2 single point on a slab in our DFT code, with a search for lower electronic states, 10 runs (64 to 80 atoms): 117 to 584 s each on 16 vCPUs (AMD EPYC, Intel Xeon).", "r²SCAN+rVV10 single point on a slab in our DFT code, with a search for lower electronic states, 9 runs (64 to 80 atoms): 398 to 2,505 s each on 16 vCPUs (AMD EPYC, Intel Xeon).", "optB88-vdW single point on a slab in our DFT code, with a search for lower electronic states, 9 runs (64 to 80 atoms): 158 to 411 s each on 16 vCPUs (AMD EPYC, Intel Xeon).", "RPBE single point on a slab in our DFT code, with a search for lower electronic states, 9 runs (64 to 80 atoms): 117 to 446 s each on 16 vCPUs (AMD EPYC, Intel Xeon).", "rev-vdW-DF2 force constants of an adsorbate by finite differences in our DFT code, 8 runs (65 to 80 atoms): 120 to 448 s each on 16 vCPUs (AMD EPYC, Intel Xeon)."]}